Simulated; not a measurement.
{"formula": "Cs2Pb(NO3)2Cl2", "space_group": "I4_1/amd", "property": "Seebeck coefficient against doping and temperature", "of": {"carriers": "holes"}, "method": {"name": "Boltzmann equation at a constant relaxation time, on HSE06's bands with spin–orbit coupling, as our own script fitted them to its levels and r²SCAN's", "program": "The DFT code and BoltzTraP2 26.3.1", "known_error": "In our only tests with gaps over 1 eV in r²SCAN, on three oxides and TiCoSb, whose gaps reach 2.2 eV, it fell short of all 14 measured coefficients, typically by a third. Our checks add no k-points between the lines that a note describes, so a value can occasionally be off by several times what they show, above all where many bands cross near an edge, as in a supercell."}, "notes": ["Each mass is that of one parabolic band with as many holes and the same conductivity or Seebeck coefficient.", "While one sign of carrier conducts, the coefficient depends on how the relaxation time changes with energy, and not on its length. The second set of values has scattering in proportion to the density of states, which in doped crystals missed measurements by more, nearly always falling short, and sometimes had the wrong sign.", "The highest power factor is sought among the dopings of 10¹⁷ to 10²¹ per cm³ that give the coefficient the carriers' own sign, and leave the Fermi level within 0.5 eV of the gap.", "Doping only moves the Fermi level in the static crystal's bands, which is crude at 10²¹ per cm³. Phonon drag and polarons are left out, and whether the crystal can be so doped or so heated isn't calculated.", "The remaining notes are on the crystal's structure and ground state.", "The gap in r²SCAN is typically 20 to 30% too narrow, by our tests.", "With spin–orbit coupling a gap in r²SCAN is usually too narrow, so it needn't be nearer the real one than the gap without."], "caution": "Some of these results are doubtful; see the notes after them.", "structure": {"origin_choice": 2, "cell": {"a": 5.714, "c": 32.814}, "sites": [["Cs", "8e", 0, 0.25, 0.3019], ["Pb", "4a", 0, 0.75, 0.125], ["N", "8e", 0, 0.25, 0.7778], ["Cl", "8e", 0, 0.25, 0.1153], ["O", "8e", 0, 0.25, 0.0099], ["O", "16h", 0, 0.0598, 0.7974]], "relaxed_in": "r²SCAN", "starting_structure": "a measured one from the Crystallography Open Database"}, "values": {"net_doping_per_cm3": [1e+18, 1e+19, 1e+20, 1e+21], "seebeck_coefficient_microvolt_per_K": {"300 K": [464, 265, 79, null], "600 K": [524, 326, 133, null], "900 K": [560, 362, 166, null]}, "seebeck_coefficient_with_scattering_by_density_of_states_microvolt_per_K": {"300 K": [459, 260, 72, null], "600 K": [515, 316, 122, null], "900 K": [547, 348, 151, null]}, "seebeck_coefficient_by_axis_microvolt_per_K": {"a": {"300 K": [464, 265, 79, null], "600 K": [524, 326, 133, null], "900 K": [560, 362, 166, null]}, "c": {"300 K": [null, null, null, null], "600 K": [null, null, null, null], "900 K": [null, null, null, null]}}, "conductivity_over_relaxation_time_1e18_per_ohm_m_s": {"300 K": [0.079, 0.79, 7.4, null], "600 K": [0.074, 0.74, 7.1, null], "900 K": [0.07, 0.7, 6.7, null]}, "conductivity_over_relaxation_time_by_axis_1e18_per_ohm_m_s": {"a": {"300 K": [0.12, 1.2, 11, null], "600 K": [0.11, 1.1, 11, null], "900 K": [0.11, 1.0, 10, null]}, "c": {"300 K": [null, null, null, null], "600 K": [null, null, null, null], "900 K": [null, null, null, null]}}, "fermi_level_below_the_valence_band_top_eV": {"300 K": [-0.09, -0.02, 0.08, null], "600 K": [-0.21, -0.09, 0.07, null], "900 K": [-0.35, -0.17, 0.04, null]}, "conductivity_mass_in_electron_masses": {"300 K": [0.36, 0.36, 0.38, null], "600 K": [0.38, 0.38, 0.4, null], "900 K": [0.4, 0.4, 0.42, null]}, "seebeck_mass_in_electron_masses": {"300 K": [0.79, 0.77, 0.59, null], "600 K": [0.64, 0.63, 0.55, null], "900 K": [0.56, 0.56, 0.51, null]}, "highest_power_factor_over_relaxation_time_1e10_W_per_m_K2_s": {"300 K": 6.9, "600 K": 13, "900 K": 19}, "doping_at_that_power_factor_per_cm3": {"300 K": 3e+19, "600 K": 6e+19, "900 K": 9e+19}, "seebeck_coefficient_at_that_power_factor_microvolt_per_K": {"300 K": 170, "600 K": 170, "900 K": 173}, "gap_of_these_bands_eV": 2.99}, "ground_state": {"method": "r²SCAN", "program": "dft", "energy_above_hull_meV_per_atom": 0, "magnetic_order": "none"}, "notes_on_the_results": {"notes": ["The bands are r²SCAN's, corrected by a fit to HSE06's own levels at 33 k-points. Near the edges the fit misses a point that is left out of it by about 3 meV, on average.", "The bands have a gap of 2.99 eV, against a gap of 2.54 eV in r²SCAN with spin–orbit coupling.", "The sums count the calculated bands' states within 1.2 eV of the band edges, with BoltzTraP2's limit on the Fermi function's argument (fd._FD_XMAX) set to 60. For the second set, our script finds the mean squared velocity at each energy in bins of 0.005 meV, on up to eight randomly shifted k-meshes.", "BoltzTraP2 interpolated the bands from 182 k-points that symmetry leaves distinct, and misses further points near the edges by about 1 meV. The crystal's lattice planes lie up to 16.4 Å apart, so each k-point near a band edge was put on a line of 16 across the zone, at right angles to those planes. As a check, the sums were repeated with lines of half as many, and with a Fourier series that is smoother from one line to the next, each time with other random shifts. That changes the given tables of Seebeck coefficients and conductivities by 2% or less, with a coefficient's size taken as at least 86 μV/K and at most 500. Any that it changes by over 5%, or doesn't give, is null, as is an axis's coefficient wherever its conductivity is. So is any mass or power factor that rests on one, or itself changes by over 10%, or whose best doping isn't settled. The values along an axis are null wherever it conducts under 2% as well as the best, since the fit's errors of a few meV can exceed the bands' own dispersion along it.", "A Seebeck coefficient is also null where the Fermi level would lie over 0.5 eV beyond the gap, which wasn't calculated.", "The values without an axis are for grains of all orientations side by side. It can conduct under 5% as well along c as it does at best, so the coefficient there is of little use."]}, "run_times": {"this_property": ["r²SCAN+SOC single point with band energies, 6 runs (26 atoms, 25 k-points): from 10 s (bands at 3 k-points) to 29 s (bands at 37 k-points) on 16 vCPUs, summing to 2.3 min.", "Gaussian-process model of a hybrid's correction to the bands, 3 runs: 1 to 2 s each on 4 vCPUs, summing to 5 s.", "HSE06+SOC single point with band energies, 4 runs (26 atoms, 9 k-points, light settings): from 1.9 min (bands at 6 k-points) to 2.4 min (bands at 9 k-points) on 32 vCPUs (Intel Xeon), summing to 8.4 min.", "r²SCAN+SOC single point with band energies, 2 runs (26 atoms, 25 k-points): 50 s (bands at 55 k-points) and 54 s (bands at 54 k-points) on 16 vCPUs (Intel Xeon).", "BoltzTraP2, band interpolation and Boltzmann transport, 3 runs (26 atoms, 6 bands): from 10 s to 18 s (both of those: 182 irreducible k-points) on 4 vCPUs (Intel Xeon), summing to 40 s.", "Together these used 5.6 vCPU-hours."]}}